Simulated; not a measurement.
{"formula": "Ba8RhAu2Sn", "space_group": "P2/m", "property": "Mössbauer parameters", "of": {"nucleus": "119Sn"}, "method": {"name": "r²SCAN", "program": "dft", "known_error": "In our tests its isomer shifts missed 27 measured ones by 0.12 mm/s on average, and its splittings were typically a quarter off, and too large for tin(II)."}, "notes": ["The parameters are for atoms at rest. Velocities are for the γ ray of 23.87 keV. The splitting has the sign of eQVzz, for the excited level's tabulated quadrupole moment Q of −132 mb (Stone, IAEA, INDC(NDS)-0833, 2021).", "The isomer shift is against CaSnO₃ or SnO₂, from the density at the nucleus by a straight line that is fitted to the measured shifts of 27 sites. How well it ranks similar crystals hasn't been tested.", "Spin–orbit coupling is left out, which can move the gradients at and beside Au and Sn. In our tests it moved some heavy elements' by next to nothing, and Bi's in Bi₂Se₃ by over half."], "caution": "The crystal's structure or ground state is in some doubt; see the notes after the results.", "values": {"sites": {"Sn": {"isomer_shift_mm_per_s": 2.16, "quadrupole_splitting_mm_per_s": -1.18, "Vzz_1e21_V_per_m2": 13.1, "asymmetry": 0.73, "Vzz_axis": "at 87° to its shortest bond (to Ba)"}}}, "structure": {"cell": {"a": 7.692, "b": 9.936, "c": 7.734, "beta": 91.15}, "sites": [["Ba", "2m", 0.2782, 0, 0.7026], ["Ba", "2n", 0.293, 0.5, 0.6781], ["Ba", "4o", 0.2016, 0.2218, 0.1842], ["Rh", "1a", 0, 0, 0], ["Au", "2l", 0.5, 0.2448, 0.5], ["Sn", "1b", 0, 0.5, 0]], "relaxed_in": "r²SCAN", "starting_structure": "a calculated one from the Alexandria database"}, "ground_state": {"method": "r²SCAN", "program": "dft", "energy_above_hull_meV_per_atom": 89, "magnetic_order": "none"}, "notes_on_the_results": {"notes": ["By Löwdin's projections, Sn's valence shell holds 1.44 s and 3.20 p electrons, of which the p orbital along the axis of Vzz holds 1.01 electrons, and the two across it 1.10 each on average. These counts move charge from anions to cations, so they compare only between sites with like neighbours, and to about 0.03 electron. In our tests an imbalance of under 0.2 electron followed the gradient poorly. In a few test crystals an s electron was worth about +3.6 mm/s of shift, and a p electron −0.4.", "The remaining notes are on the crystal's structure and ground state.", "Started from a learned potential's guess instead, DFT relaxes the crystal into another form, with space group Pmmm and 42.15 Å³ per atom, which is 11 meV per atom lower, and which the energy above the hull doesn't count."]}, "run_times": {"this_property": ["r²SCAN single point with electric field gradients, 2 runs (12 atoms): 36 s (350 k-points) and 37 s (150 k-points) on 16 vCPUs.", "r²SCAN single point (12 atoms, 150 k-points): 42 s on 16 vCPUs (Intel Xeon).", "Together these used 31 vCPU-minutes."]}}